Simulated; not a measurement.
{"material": "amorphous Al₀.₈Sc₀.₂O₁.₅ on Si", "family": "amorphous insulators on silicon, germanium and other cubic channels", "design": {"channel": "Si", "host": "Al", "guest": "Sc", "share": 0.2, "nitrogen": 0}, "what": "one periodic stack of amorphous Al₀.₈Sc₀.₂O₁.₅ and Si(001), with two interfaces", "formula": "Al43Sc11O97Si88", "method": "A stack is periodic, with two abrupt interfaces on Si(001), and has no native oxide, interlayer, hydrogen or fixed charge. The insulator has just enough extra anions to take the electrons of the faces' cut bonds. The insulator was melted and quenched between the faces by the learned potential PET-MAD, with every mass set to 25 u, under restraints that keep the channel whole, its back bonds free of anions, the anions apart and the film unpolarised. Then r²SCAN relaxed it for up to about eight steps at one k-point, with the channel's inner planes held, and lined up the two sides by the potentials at their atoms. The insulator's edges are medians over 6 cells of the glass alone, which PET-MAD quenched and r²SCAN relaxed. They are from PBE0 with 1/ε∞ of exact exchange, in one snapshot of PET-MAD's zero-point and 300 K vibrations. The channel's edges are HSE06's at r²SCAN's lattice, with the valence edge raised as spin–orbit coupling raises r²SCAN's. The code is our DFT code, but for the channel's lattice and spin–orbit shift and the glass's ε∞, which are VASP's.", "check_against_measurements": {"summary": "This method failed its check, against internal photoemission from one group on 12 channels and photoemission from seven groups on silicon. Between channels, a change in the insulator's conduction edge over the channel's valence edge was 0.68 eV off (root mean square), where 0.5 was allowed and predicting no change gives 0.70. A change of insulator was 0.69 eV off for electrons, against 0.64, and 0.87 for holes, against 0.92. Without silica, both were about twice as far off as predicting no change. Against internal photoemission, the conduction edges of insulators other than silica lay 0.5 eV too low on silicon, on average, and 0.5 eV too high on germanium. Barriers for holes were 0.7 eV too high on average, and Al₂O₃'s and HfO₂'s on silicon 0.9 to 2.3 eV too high. Nine of the alloy channels weren't compared, SiGe among them. The channel's gap, which the barrier for electrons subtracts, is unchecked, as are the density, the permittivity and the bonds.", "properties": {}}, "caveats": ["The potential feels no long-range field, and it sets where the ions near the interface end up, and so the interface's dipole. Melting eight pairs again in r²SCAN moved their mean barriers by up to 0.7 eV, and the standard errors leave that out.", "A stack has a gap if r²SCAN gives it over 0.3 eV at its one k-point. The others are averaged in, and the mean is unsound if they are the majority.", "By our own rule, a cell is partly crystallised if its cations' strongest Bragg peak is over half a perfect crystal's. Glassy ones have 0.15 to 0.4 of it, and some lie between.", "The hybrid's gaps of these glasses can miss those of real films by about 2 eV either way. Silica's is 9.9 eV against a measured 8.9 (Afanas'ev and Stesmans, 2000)."], "why_null": "On silicon, melts by this potential put the conduction edges of Al₂O₃, AlN and ZrO₂ 0.9 to 1.7 eV below those from internal photoemission, so such melts' barriers are left null where the cations are mostly Al or mostly Zr.", "against_photoemission": "This very pair wasn't compared. In the check's Al₂O₃ on Si, the insulator's conduction edge over the channel's valence edge is 1.37 eV below the median of 4 series of measurements (whose values span 0.6 eV), and the barrier for holes is 1.87 eV above the median of 6 series of measurements (whose values span 1.0 eV). This design may miss by another amount.", "this_stack": {"electron_barrier_ev": null, "hole_barrier_ev": null, "r2scan_gap_at_one_k_point_ev": 0.042}, "mean_of_all_stacks": {"electron_barrier_ev": null, "hole_barrier_ev": null, "percent_with_a_gap": 70.0}, "partly_crystallised": false, "strongest_bragg_peak_of_the_cations": 0.218, "mean_atom_of_the_channel_faces": {"bonds_to_insulator_anions": 1.75, "bonds_to_insulator_cations": 0.0, "bonds_along_the_face": 0.25, "share_with_under_four_bonds": 0.0}, "largest_force_left_ev_angstrom": 0.032, "quench_ps": 13.8, "structure_from_learned_potential": {"lattice_angstrom": [[10.88, 0.0, 0.0], [0.0, 10.88, 0.0], [0.0, 0.0, 31.275]], "sites_fractional": [["Si", 0.0549, 0.0474, 0.4329], ["Si", 0.2107, 0.2233, 0.4347], ["Si", 0.9825, 0.4857, 0.4362], ["Si", 0.2534, 0.7806, 0.4479], ["Si", 0.4864, 0.966, 0.44], ["Si", 0.784, 0.2732, 0.4319], ["Si", 0.5076, 0.4979, 0.4405], ["Si", 0.7181, 0.715, 0.4364], ["Si", 0.12, 0.3739, 0.3906], ["Si", 0.3779, 0.1222, 0.3971], ["Si", 0.1322, 0.8791, 0.3928], ["Si", 0.3661, 0.6254, 0.4], ["Si", 0.627, 0.375, 0.3921], ["Si", 0.8879, 0.1267, 0.3904], ["Si", 0.6194, 0.8641, 0.3922], ["Si", 0.8702, 0.6214, 0.3915], ["Si", 0.0014, 0.2518, 0.3454], ["Si", 0.2564, 0.0019, 0.3489], ["Si", 0.9999, 0.7523, 0.3502], ["Si", 0.2508, 0.5024, 0.3506], ["Si", 0.4994, 0.2473, 0.3503], ["Si", 0.7503, 0.9975, 0.3504], ["Si", 0.4911, 0.7425, 0.3497], ["Si", 0.748, 0.4993, 0.3471], ["Si", 0.125, 0.125, 0.3044], ["Si", 0.375, 0.375, 0.3044], ["Si", 0.125, 0.625, 0.3044], ["Si", 0.375, 0.875, 0.3044], ["Si", 0.625, 0.125, 0.3044], ["Si", 0.875, 0.375, 0.3044], ["Si", 0.625, 0.625, 0.3044], ["Si", 0.875, 0.875, 0.3044], ["Si", 0.0, 0.0, 0.2609], ["Si", 0.25, 0.25, 0.2609], ["Si", 0.0, 0.5, 0.2609], ["Si", 0.25, 0.75, 0.2609], ["Si", 0.5, 0.0, 0.2609], ["Si", 0.75, 0.25, 0.2609], ["Si", 0.5, 0.5, 0.2609], ["Si", 0.75, 0.75, 0.2609], ["Si", 0.125, 0.375, 0.2174], ["Si", 0.375, 0.125, 0.2174], ["Si", 0.125, 0.875, 0.2174], ["Si", 0.375, 0.625, 0.2174], ["Si", 0.625, 0.375, 0.2174], ["Si", 0.875, 0.125, 0.2174], ["Si", 0.625, 0.875, 0.2174], ["Si", 0.875, 0.625, 0.2174], ["Si", 0.0, 0.25, 0.1739], ["Si", 0.25, 0.0, 0.1739], ["Si", 0.0, 0.75, 0.1739], ["Si", 0.25, 0.5, 0.1739], ["Si", 0.5, 0.25, 0.1739], ["Si", 0.75, 0.0, 0.1739], ["Si", 0.5, 0.75, 0.1739], ["Si", 0.75, 0.5, 0.1739], ["Si", 0.125, 0.125, 0.1304], ["Si", 0.375, 0.375, 0.1304], ["Si", 0.125, 0.625, 0.1304], ["Si", 0.375, 0.875, 0.1304], ["Si", 0.625, 0.125, 0.1304], ["Si", 0.875, 0.375, 0.1304], ["Si", 0.625, 0.625, 0.1304], ["Si", 0.875, 0.875, 0.1304], ["Si", 0.0001, 0.0032, 0.0849], ["Si", 0.2471, 0.2539, 0.0865], ["Si", 0.9989, 0.5021, 0.0862], ["Si", 0.2432, 0.7588, 0.0875], ["Si", 0.5028, 0.9985, 0.0892], ["Si", 0.7511, 0.2498, 0.087], ["Si", 0.4986, 0.5052, 0.0862], ["Si", 0.7467, 0.7516, 0.085], ["Si", 0.1235, 0.3775, 0.0416], ["Si", 0.3864, 0.1321, 0.0486], ["Si", 0.1341, 0.8913, 0.0395], ["Si", 0.3715, 0.6383, 0.0455], ["Si", 0.6336, 0.3847, 0.0448], ["Si", 0.872, 0.1247, 0.0411], ["Si", 0.6166, 0.877, 0.0419], ["Si", 0.8777, 0.6316, 0.0418], ["Si", 0.9722, 0.2764, 0.9981], ["Si", 0.3011, 0.9975, 0.9999], ["Si", 0.0285, 0.737, 0.0001], ["Si", 0.2366, 0.5263, 0.0014], ["Si", 0.5331, 0.2334, 0.0055], ["Si", 0.7265, 0.0121, 0.9975], ["Si", 0.4363, 0.8119, 0.003], ["Si", 0.7677, 0.492, 0.9974], ["O", 0.932, 0.6031, 0.6972], ["O", 0.5207, 0.8503, 0.7194], ["Al", 0.7019, 0.6413, 0.6256], ["O", 0.8146, 0.1275, 0.905], ["Al", 0.054, 0.8091, 0.784], ["O", 0.5119, 0.0614, 0.8126], ["O", 0.5959, 0.1554, 0.5401], ["Sc", 0.2604, 0.7832, 0.5703], ["O", 0.4058, 0.9972, 0.6673], ["O", 0.9871, 0.3729, 0.57], ["O", 0.3074, 0.0511, 0.849], ["O", 0.0821, 0.7723, 0.6452], ["Al", 0.929, 0.4206, 0.8329], ["O", 0.4435, 0.6353, 0.7402], ["O", 0.1113, 0.4857, 0.6384], ["O", 0.8484, 0.1065, 0.809], ["O", 0.9104, 0.1127, 0.7271], ["O", 0.6189, 0.6013, 0.4558], ["Al", 0.2348, 0.4391, 0.6761], ["O", 0.7434, 0.2447, 0.5984], ["Al", 0.7834, 0.0245, 0.7161], ["Sc", 0.0563, 0.19, 0.6927], ["O", 0.7224, 0.4284, 0.5407], ["O", 0.5854, 0.5622, 0.6598], ["O", 0.2546, 0.5792, 0.8749], ["O", 0.2784, 0.8049, 0.7124], ["Al", 0.8695, 0.7246, 0.7299], ["Al", 0.2807, 0.6467, 0.7488], ["O", 0.2689, 0.9793, 0.586], ["Sc", 0.4634, 0.0112, 0.5431], ["O", 0.6024, 0.7644, 0.7981], ["Al", 0.9839, 0.9844, 0.531], ["O", 0.3148, 0.0272, 0.7553], ["O", 0.462, 0.8482, 0.869], ["O", 0.8119, 0.5133, 0.6218], ["O", 0.5249, 0.2789, 0.6366], ["O", 0.5677, 0.4774, 0.798], ["Al", 0.1487, 0.5894, 0.8328], ["O", 0.7058, 0.075, 0.6697], ["Al", 0.4253, 0.4073, 0.7736], ["Al", 0.6924, 0.3999, 0.8262], ["O", 0.023, 0.2127, 0.9559], ["O", 0.0236, 0.8337, 0.554], ["O", 0.3692, 0.8787, 0.4542], ["Al", 0.3568, 0.3269, 0.5177], ["O", 0.1983, 0.3105, 0.7069], ["Al", 0.0295, 0.783, 0.9002], ["O", 0.4733, 0.5735, 0.9013], ["O", 0.6362, 0.1319, 0.9885], ["Al", 0.6996, 0.0817, 0.5069], ["O", 0.3774, 0.737, 0.6176], ["O", 0.5671, 0.9919, 0.4834], ["O", 0.699, 0.6977, 0.8776], ["Al", 0.3647, 0.1162, 0.7961], ["Al", 0.5347, 0.4118, 0.6736], ["O", 0.8918, 0.6065, 0.5403], ["Sc", 0.6535, 0.2321, 0.8972], ["O", 0.1446, 0.6101, 0.5613], ["O", 0.0178, 0.6607, 0.8629], ["Sc", 0.1675, 0.3489, 0.7704], ["Al", 0.0005, 0.082, 0.8201], ["Al", 0.9642, 0.2001, 0.904], ["O", 0.0385, 0.5638, 0.4743], ["O", 0.4278, 0.7712, 0.9543], ["O", 0.9713, 0.3392, 0.7276], ["Al", 0.1716, 0.9787, 0.8625], ["O", 0.8798, 0.3794, 0.4497], ["O", 0.6884, 0.9998, 0.7618], ["O", 0.6534, 0.2328, 0.835], ["O", 0.757, 0.9384, 0.9545], ["O", 0.9892, 0.7791, 0.9535], ["O", 0.1839, 0.7533, 0.4925], ["Al", 0.3791, 0.1958, 0.927], ["O", 0.7921, 0.8633, 0.7096], ["Sc", 0.469, 0.7093, 0.6761], ["Al", 0.8576, 0.69, 0.8446], ["O", 0.1782, 0.7056, 0.7923], ["Al", 0.0445, 0.6652, 0.5204], ["Al", 0.1258, 0.4559, 0.5802], ["Al", 0.9618, 0.8348, 0.6082], ["Al", 0.2833, 0.0445, 0.6396], ["Al", 0.6717, 0.2213, 0.649], ["O", 0.8338, 0.0432, 0.5341], ["O", 0.4745, 0.3543, 0.5599], ["O", 0.606, 0.7795, 0.6413], ["Al", 0.4633, 0.0108, 0.8629], ["O", 0.4173, 0.8222, 0.5426], ["O", 0.0703, 0.4632, 0.8118], ["O", 0.3406, 0.2745, 0.7916], ["O", 0.9435, 0.3346, 0.8781], ["O", 0.8961, 0.8534, 0.8779], ["O", 0.0665, 0.1086, 0.5566], ["O", 0.2405, 0.298, 0.4773], ["Al", 0.5177, 0.7846, 0.5881], ["O", 0.084, 0.9423, 0.8141], ["O", 0.2974, 0.0734, 0.9546], ["O", 0.8132, 0.5351, 0.8357], ["O", 0.4718, 0.3841, 0.7227], ["O", 0.6782, 0.959, 0.8585], ["O", 0.8681, 0.3823, 0.9861], ["O", 0.7011, 0.552, 0.9572], ["Al", 0.7947, 0.9644, 0.9003], ["Al", 0.3863, 0.9375, 0.7178], ["O", 0.025, 0.9858, 0.4779], ["Al", 0.6816, 0.0791, 0.8123], ["O", 0.7106, 0.671, 0.7387], ["O", 0.1489, 0.0188, 0.6724], ["O", 0.0536, 0.0889, 0.8748], ["Al", 0.8591, 0.4678, 0.5701], ["O", 0.2766, 0.1945, 0.6174], ["O", 0.9067, 0.9878, 0.6159], ["Al", 0.5831, 0.6196, 0.7686], ["Sc", 0.9172, 0.1748, 0.5918], ["Sc", 0.7131, 0.6159, 0.5211], ["O", 0.129, 0.628, 0.9932], ["O", 0.5044, 0.1145, 0.9028], ["O", 0.4495, 0.4246, 0.4795], ["Al", 0.6561, 0.8395, 0.7472], ["O", 0.5881, 0.9379, 0.5832], ["O", 0.8251, 0.3475, 0.7957], ["O", 0.7286, 0.1916, 0.4687], ["O", 0.3322, 0.3128, 0.8939], ["O", 0.9548, 0.2554, 0.6476], ["O", 0.4745, 0.2839, 0.9622], ["O", 0.2506, 0.3631, 0.564], ["O", 0.7679, 0.7587, 0.4817], ["O", 0.3667, 0.4409, 0.6458], ["O", 0.3457, 0.155, 0.5304], ["O", 0.2894, 0.5006, 0.7803], ["O", 0.1985, 0.5801, 0.7041], ["Al", 0.9057, 0.2351, 0.7665], ["Al", 0.0713, 0.6199, 0.6693], ["O", 0.6587, 0.4132, 0.8839], ["O", 0.0288, 0.8194, 0.7287], ["O", 0.6249, 0.6647, 0.5723], ["Al", 0.6106, 0.8088, 0.8509], ["Al", 0.3828, 0.3245, 0.6065], ["Sc", 0.72, 0.9237, 0.6283], ["Al", 0.6357, 0.5618, 0.9054], ["Sc", 0.8713, 0.4141, 0.6768], ["Al", 0.3433, 0.4669, 0.9043], ["O", 0.0593, 0.2047, 0.7904], ["O", 0.1809, 0.8442, 0.8931], ["O", 0.7054, 0.3435, 0.6844], ["O", 0.9021, 0.7462, 0.7908], ["Al", 0.2225, 0.1355, 0.5658], ["O", 0.8237, 0.7617, 0.6198], ["Sc", 0.3546, 0.7277, 0.8999], ["Al", 0.1379, 0.8655, 0.6905], ["Al", 0.6292, 0.3032, 0.5602], ["O", 0.2944, 0.4877, 0.9575]]}, "structure_after_r2scan": {"lattice_angstrom": [[10.88, 0.0, 0.0], [0.0, 10.88, 0.0], [0.0, 0.0, 31.275]], "sites_fractional": [["Si", 0.0553, 0.0433, 0.4341], ["Si", 0.2058, 0.2182, 0.4351], ["Si", 0.9782, 0.4888, 0.4365], ["Si", 0.2618, 0.7806, 0.4479], ["Si", 0.4905, 0.9692, 0.4386], ["Si", 0.7816, 0.2751, 0.4336], ["Si", 0.5042, 0.4929, 0.4393], ["Si", 0.7161, 0.7084, 0.438], ["Si", 0.1185, 0.3742, 0.3913], ["Si", 0.3764, 0.124, 0.3967], ["Si", 0.1323, 0.8758, 0.3917], ["Si", 0.3669, 0.6247, 0.3976], ["Si", 0.626, 0.3725, 0.3904], ["Si", 0.8873, 0.1232, 0.3912], ["Si", 0.6234, 0.8626, 0.3922], ["Si", 0.8676, 0.6224, 0.3906], ["Si", 0.9997, 0.2513, 0.3465], ["Si", 0.2562, 0.0014, 0.349], ["Si", 0.9993, 0.7509, 0.3501], ["Si", 0.2487, 0.5006, 0.3505], ["Si", 0.4977, 0.246, 0.3498], ["Si", 0.7507, 0.9973, 0.3507], ["Si", 0.4931, 0.7433, 0.3497], ["Si", 0.7474, 0.4986, 0.3471], ["Si", 0.125, 0.125, 0.3044], ["Si", 0.375, 0.375, 0.3044], ["Si", 0.125, 0.625, 0.3044], ["Si", 0.375, 0.875, 0.3044], ["Si", 0.625, 0.125, 0.3044], ["Si", 0.875, 0.375, 0.3044], ["Si", 0.625, 0.625, 0.3044], ["Si", 0.875, 0.875, 0.3044], ["Si", 0.0, 0.0, 0.2609], ["Si", 0.25, 0.25, 0.2609], ["Si", 0.0, 0.5, 0.2609], ["Si", 0.25, 0.75, 0.2609], ["Si", 0.5, 0.0, 0.2609], ["Si", 0.75, 0.25, 0.2609], ["Si", 0.5, 0.5, 0.2609], ["Si", 0.75, 0.75, 0.2609], ["Si", 0.125, 0.375, 0.2174], ["Si", 0.375, 0.125, 0.2174], ["Si", 0.125, 0.875, 0.2174], ["Si", 0.375, 0.625, 0.2174], ["Si", 0.625, 0.375, 0.2174], ["Si", 0.875, 0.125, 0.2174], ["Si", 0.625, 0.875, 0.2174], ["Si", 0.875, 0.625, 0.2174], ["Si", 0.0, 0.25, 0.1739], ["Si", 0.25, 0.0, 0.1739], ["Si", 0.0, 0.75, 0.1739], ["Si", 0.25, 0.5, 0.1739], ["Si", 0.5, 0.25, 0.1739], ["Si", 0.75, 0.0, 0.1739], ["Si", 0.5, 0.75, 0.1739], ["Si", 0.75, 0.5, 0.1739], ["Si", 0.125, 0.125, 0.1304], ["Si", 0.375, 0.375, 0.1304], ["Si", 0.125, 0.625, 0.1304], ["Si", 0.375, 0.875, 0.1304], ["Si", 0.625, 0.125, 0.1304], ["Si", 0.875, 0.375, 0.1304], ["Si", 0.625, 0.625, 0.1304], ["Si", 0.875, 0.875, 0.1304], ["Si", 0.0011, 0.0006, 0.0849], ["Si", 0.2486, 0.252, 0.0863], ["Si", 0.9991, 0.4994, 0.0856], ["Si", 0.2446, 0.7553, 0.0871], ["Si", 0.5044, 0.9979, 0.0889], ["Si", 0.7518, 0.2487, 0.0865], ["Si", 0.4997, 0.5032, 0.0861], ["Si", 0.7473, 0.7505, 0.0848], ["Si", 0.1231, 0.3724, 0.041], ["Si", 0.3855, 0.1289, 0.0479], ["Si", 0.133, 0.8872, 0.0392], ["Si", 0.3729, 0.6335, 0.045], ["Si", 0.6317, 0.3813, 0.044], ["Si", 0.8715, 0.1201, 0.0413], ["Si", 0.6157, 0.873, 0.0415], ["Si", 0.8757, 0.6279, 0.0415], ["Si", 0.9714, 0.2698, 0.997], ["Si", 0.2996, 0.9916, 0.9999], ["Si", 0.0278, 0.7321, 0.9998], ["Si", 0.2362, 0.5221, 0.0011], ["Si", 0.533, 0.2279, 0.0043], ["Si", 0.7259, 0.0073, 0.9967], ["Si", 0.4343, 0.8073, 0.0031], ["Si", 0.7682, 0.4859, 0.9963], ["O", 0.9317, 0.585, 0.6965], ["O", 0.5197, 0.8326, 0.717], ["Al", 0.7021, 0.621, 0.6258], ["O", 0.814, 0.114, 0.9033], ["Al", 0.054, 0.7922, 0.7821], ["O", 0.5106, 0.0447, 0.8113], ["O", 0.5934, 0.1404, 0.5439], ["Sc", 0.27, 0.7612, 0.5643], ["O", 0.4058, 0.9801, 0.6646], ["O", 0.9842, 0.3524, 0.5682], ["O", 0.306, 0.0345, 0.8471], ["O", 0.0795, 0.7532, 0.643], ["Al", 0.9287, 0.4061, 0.8313], ["O", 0.443, 0.6157, 0.7374], ["O", 0.1084, 0.4673, 0.6368], ["O", 0.847, 0.0898, 0.8073], ["O", 0.9078, 0.0965, 0.7254], ["O", 0.6146, 0.5945, 0.4541], ["Al", 0.232, 0.4197, 0.6745], ["O", 0.7549, 0.2286, 0.5977], ["Al", 0.7817, 0.0069, 0.7155], ["Sc", 0.0587, 0.1695, 0.6932], ["O", 0.7117, 0.4076, 0.5427], ["O", 0.5838, 0.5425, 0.6583], ["O", 0.255, 0.5674, 0.8729], ["O", 0.2788, 0.7864, 0.7088], ["Al", 0.8681, 0.7077, 0.7285], ["Al", 0.2801, 0.6255, 0.7468], ["O", 0.2746, 0.957, 0.5822], ["Sc", 0.4669, 0.995, 0.5436], ["O", 0.5981, 0.7475, 0.7965], ["Al", 0.9776, 0.9664, 0.5297], ["O", 0.3148, 0.008, 0.7529], ["O", 0.4603, 0.8339, 0.8679], ["O", 0.8106, 0.4917, 0.6225], ["O", 0.5407, 0.2706, 0.6274], ["O", 0.5671, 0.4588, 0.7951], ["Al", 0.1443, 0.5766, 0.8326], ["O", 0.7066, 0.0569, 0.6683], ["Al", 0.4275, 0.3841, 0.7701], ["Al", 0.692, 0.3841, 0.8242], ["O", 0.0192, 0.2029, 0.955], ["O", 0.0089, 0.8102, 0.5501], ["O", 0.3741, 0.8809, 0.4506], ["Al", 0.3511, 0.3143, 0.5164], ["O", 0.1984, 0.2916, 0.7054], ["Al", 0.0265, 0.7705, 0.8993], ["O", 0.4723, 0.5626, 0.9012], ["O", 0.6373, 0.1279, 0.9875], ["Al", 0.6969, 0.0821, 0.5075], ["O", 0.3798, 0.7166, 0.6134], ["O", 0.5696, 0.9922, 0.4819], ["O", 0.6975, 0.6831, 0.8754], ["Al", 0.3637, 0.0963, 0.794], ["Al", 0.5377, 0.3918, 0.6715], ["O", 0.8822, 0.579, 0.5415], ["Sc", 0.6527, 0.2187, 0.8954], ["O", 0.1364, 0.5942, 0.5596], ["O", 0.0152, 0.647, 0.8623], ["Sc", 0.1678, 0.3319, 0.7697], ["Al", 0.9984, 0.0641, 0.8191], ["Al", 0.9636, 0.1861, 0.9025], ["O", 0.03, 0.5743, 0.4733], ["O", 0.4235, 0.7705, 0.9539], ["O", 0.9732, 0.3212, 0.7271], ["Al", 0.1706, 0.963, 0.8612], ["O", 0.8753, 0.3833, 0.4503], ["O", 0.687, 0.9811, 0.7607], ["O", 0.6533, 0.2169, 0.8335], ["O", 0.7551, 0.9311, 0.9541], ["O", 0.9882, 0.7716, 0.9529], ["O", 0.2043, 0.7502, 0.4931], ["Al", 0.3772, 0.1852, 0.9259], ["O", 0.7906, 0.8464, 0.7072], ["Sc", 0.4664, 0.6906, 0.6741], ["Al", 0.8553, 0.6749, 0.843], ["O", 0.1769, 0.6859, 0.7901], ["Al", 0.0232, 0.6511, 0.5244], ["Al", 0.1199, 0.4401, 0.579], ["Al", 0.9595, 0.8134, 0.6066], ["Al", 0.2835, 0.0243, 0.6365], ["Al", 0.6811, 0.2035, 0.6476], ["O", 0.834, 0.0358, 0.5293], ["O", 0.4673, 0.3416, 0.5563], ["O", 0.6055, 0.76, 0.6402], ["Al", 0.4616, 0.9968, 0.8619], ["O", 0.4295, 0.8054, 0.5391], ["O", 0.0707, 0.4491, 0.8106], ["O", 0.3413, 0.2544, 0.7894], ["O", 0.9444, 0.3203, 0.8764], ["O", 0.893, 0.8393, 0.877], ["O", 0.0689, 0.0853, 0.5543], ["O", 0.2303, 0.2944, 0.4775], ["Al", 0.5221, 0.767, 0.5868], ["O", 0.0829, 0.9247, 0.8129], ["O", 0.2958, 0.0634, 0.954], ["O", 0.8127, 0.5199, 0.834], ["O", 0.4782, 0.3543, 0.7202], ["O", 0.676, 0.9441, 0.8575], ["O", 0.869, 0.3767, 0.9855], ["O", 0.7024, 0.5418, 0.9553], ["Al", 0.7925, 0.9512, 0.8993], ["Al", 0.3857, 0.9195, 0.7151], ["O", 0.0274, 0.97, 0.4768], ["Al", 0.6799, 0.0625, 0.8109], ["O", 0.7093, 0.6547, 0.7373], ["O", 0.148, 0.9993, 0.6685], ["O", 0.0525, 0.0732, 0.8736], ["Al", 0.8502, 0.4394, 0.5713], ["O", 0.282, 0.1724, 0.6124], ["O", 0.9055, 0.9664, 0.6111], ["Al", 0.5813, 0.6026, 0.767], ["Sc", 0.9249, 0.159, 0.5911], ["Sc", 0.7074, 0.591, 0.5214], ["O", 0.1294, 0.6243, 0.9934], ["O", 0.5013, 0.103, 0.9014], ["O", 0.442, 0.4158, 0.4762], ["Al", 0.6537, 0.8219, 0.7456], ["O", 0.5933, 0.9189, 0.5825], ["O", 0.8258, 0.3318, 0.7942], ["O", 0.7193, 0.1965, 0.4695], ["O", 0.3252, 0.3026, 0.894], ["O", 0.962, 0.2359, 0.6471], ["O", 0.4716, 0.2749, 0.961], ["O", 0.2472, 0.3528, 0.5629], ["O", 0.7698, 0.7414, 0.4836], ["O", 0.3666, 0.4156, 0.6454], ["O", 0.3434, 0.139, 0.5255], ["O", 0.2919, 0.4781, 0.7757], ["O", 0.1976, 0.5622, 0.7016], ["Al", 0.9049, 0.217, 0.7657], ["Al", 0.0692, 0.6021, 0.6678], ["O", 0.6558, 0.3997, 0.8819], ["O", 0.0289, 0.8034, 0.7268], ["O", 0.625, 0.6433, 0.5723], ["Al", 0.6077, 0.7939, 0.8491], ["Al", 0.3762, 0.3108, 0.6027], ["Sc", 0.7219, 0.9027, 0.6288], ["Al", 0.6346, 0.5484, 0.9037], ["Sc", 0.8752, 0.3951, 0.6772], ["Al", 0.3414, 0.4566, 0.9037], ["O", 0.0591, 0.1847, 0.7886], ["O", 0.179, 0.8289, 0.892], ["O", 0.7078, 0.3238, 0.6833], ["O", 0.9017, 0.7301, 0.7892], ["Al", 0.2251, 0.1093, 0.5618], ["O", 0.8241, 0.7394, 0.6194], ["Sc", 0.3525, 0.7162, 0.8998], ["Al", 0.1374, 0.8468, 0.688], ["Al", 0.6183, 0.2869, 0.5672], ["O", 0.293, 0.4864, 0.9565]]}, "definitions": "The barrier for holes is the channel's valence edge less the insulator's, and that for electrons is the insulator's conduction edge less the channel's. By our own rule, the glass's valence edge passes over one filled level for every 20 anions, which in oxides usually puts it 0.2 to 0.7 eV under the highest, and with nitrogen can put it further. Its conduction edge passes over up to as many empty levels that are spread over fewer than ten atoms.", "run_times": ["r²SCAN and HSE06 on the channel's crystal in our DFT code (8 atoms): 26 s on 16 vCPUs (Intel Xeon).", "melt, quench and vibrations of the glass with PET-MAD, 6 runs (125 atoms): 2,991 to 3,122 s each on 4 vCPUs (AMD EPYC).", "r²SCAN relaxation of the glass in our DFT code, 6 runs (125 atoms): 108 to 453 s each on 16 vCPUs (AMD EPYC, Intel Xeon).", "levels of the glass in our DFT code, once with HSE06 and twice with dielectric-dependent PBE0, 6 runs (125 atoms): 178 to 411 s each on 16 vCPUs (AMD EPYC, Intel Xeon).", "melt and quench of the insulator on the channel with PET-MAD, 10 runs (239 atoms): 717 to 1,702 s each on 16 vCPUs (AMD EPYC, Intel Xeon).", "r²SCAN relaxation of the stack in our DFT code, 10 runs (239 atoms): 84 to 272 s each on 16 vCPUs (AMD EPYC, Intel Xeon)."]}